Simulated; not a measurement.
{"material": "amorphous As₁₇Te₈₃", "family": "infrared chalcogenide glasses", "design": {"base": "Te", "second": "As", "second_percent": 17, "third": null, "third_percent": 0, "fourth": null, "fourth_percent": 0}, "nominal_atomic_percent": {"As": 17.0, "Te": 83.0}, "method": "One cell of this glass. A learned potential (a NEP) made a melt of about 100 atoms at 1400 K. The DFT code then cooled it on r²SCAN+rVV10's own forces, from 1200 to 300 K at 14 K/ps under 0.3 GPa, at Γ, with large-core PAW datasets, a cutoff of 300 eV, a smearing of 0.15 eV, steps of 12 fs and a loose convergence of the electrons. It then relaxed the atoms and the volume at 0 K, with its usual datasets. One cell's values scatter about the glass's. The load was chosen to bring six trial glasses near their measured densities when a learned potential cooled them. So fast a quench leaves more disorder than a real glass has, and the composition may really crystallise or unmix. The DFT code calculated the cells in r²SCAN+rVV10 at Γ, without spin. A cell counts as relaxed if no force is over 0.15 eV/Å. A learned potential proposes how the ions follow a strain or a field, and directions in which it slides are pinned. That can leave one cell's modulus a fifth too high. The moduli are Voigt's averages, an upper bound. Neighbours are counted within 0.4 Å of the sum of their covalent radii but not across four-membered rings, and their means are over the atoms. The mean bond length averages each kind of bond's median. The formation energy is from the elements' crystals, in the same build and at the same cutoff but on their own k-meshes, with no correction. The electrons' responses are plain r²SCAN's. ε∞ and the Born charges are by perturbation theory, on a shifted 2×2×2 mesh. The spectrum is the DFT code's, of independent electrons on a 2×2×2 mesh, with the empty bands raised by HSE06's shift. Tauc's line is fitted where α is 100,000 to 400,000 per cm. The index is at 1550 nm, from that spectrum alone. The index leaves out the defects' absorption, below the Tauc gap or under 0.25 eV in r²SCAN. From that cut up to the foot of the range of Tauc's fit, or to 0.2 eV above the cut if that is higher, ε₂ is capped by a curve of Tauc's form, (1 − cut/E)², which is scaled to meet the spectrum there, so that ε₂ falls to zero with no step. That shape is a choice. The cut, and the share of ε₂ that the cap keeps, are the whole glass's. A nearly gapless cell's index can be a fifth from the others'. In plain r²SCAN this cell's gap is 0.78 eV at Γ, but 0.50 eV on the spectrum's mesh, so a gap at Γ overstates its band gap.", "check_against_measurements": "None of these values has been checked against measurements.", "atoms_in_the_cell": {"As": 18, "Te": 85}, "density_g_per_cm3": 5.445, "youngs_modulus_gpa": null, "mean_coordination": 2.272, "mean_bond_length_angstrom": 2.741, "formation_energy_ev_per_atom": 0.113, "static_dielectric_constant": 24.321, "refractive_index": 4.22, "tauc_gap_ev": 0.829, "bulk_modulus_gpa": null, "shear_modulus_gpa": null, "electronic_dielectric_constant": 15.985, "hse06_gap_between_levels_at_gamma_ev": 1.116, "failures": [], "structure_relaxed_by_dft": {"cubic_cell_side_angstrom": 15.494, "positions_angstrom": {"As": [[3.033, 8.07, 1.71], [1.114, 0.417, 0.125], [4.293, 1.791, 8.554], [4.383, 13.935, 5.767], [1.553, 10.35, 9.835], [5.526, 14.872, 14.505], [4.555, 7.799, 10.769], [4.862, 6.381, 1.673], [12.048, 8.818, 1.183], [13.258, 5.775, 3.172], [1.238, 7.638, 7.402], [14.018, 10.354, 7.346], [3.12, 11.187, 15.122], [12.441, 8.11, 3.542], [7.6, 1.628, 8.913], [14.87, 2.141, 0.644], [5.937, 0.0, 8.091], [2.159, 12.076, 11.553]], "Te": [[0.602, 2.143, 11.767], [14.799, 5.871, 12.465], [10.3, 2.824, 11.026], [0.515, 3.579, 7.243], [10.608, 10.883, 2.055], [14.994, 8.857, 3.538], [7.588, 5.87, 13.303], [10.286, 5.392, 8.422], [0.24, 11.79, 13.296], [4.857, 1.505, 0.399], [9.751, 0.265, 9.466], [9.883, 7.272, 1.01], [4.687, 1.999, 11.191], [10.938, 4.58, 3.468], [9.552, 11.514, 14.514], [4.793, 6.177, 13.873], [0.396, 12.892, 2.296], [9.895, 9.456, 7.176], [2.096, 6.115, 5.44], [13.221, 10.412, 9.861], [11.95, 2.051, 7.452], [12.132, 11.253, 13.391], [8.013, 10.918, 4.463], [9.951, 2.942, 15.309], [13.74, 6.512, 9.968], [7.592, 5.308, 9.196], [8.41, 12.947, 8.16], [9.114, 0.727, 13.722], [6.133, 14.843, 3.96], [15.347, 14.688, 12.629], [13.518, 4.154, 6.305], [3.64, 11.835, 4.301], [14.082, 7.772, 6.805], [4.933, 9.644, 0.792], [8.674, 8.478, 14.24], [9.225, 11.394, 10.302], [1.721, 11.478, 6.279], [13.383, 5.756, 0.542], [12.306, 13.032, 9.701], [11.968, 13.24, 1.304], [9.32, 1.088, 2.616], [7.896, 14.675, 0.246], [8.183, 12.889, 12.426], [3.589, 4.243, 2.561], [12.124, 14.194, 3.916], [2.634, 2.032, 14.148], [9.35, 14.458, 4.425], [4.036, 10.54, 8.829], [1.854, 7.442, 14.869], [3.602, 8.494, 4.875], [6.338, 12.341, 2.674], [2.538, 0.348, 5.644], [10.827, 5.129, 12.858], [12.68, 8.585, 13.466], [11.966, 1.834, 3.508], [15.071, 12.684, 4.833], [0.602, 5.157, 0.294], [11.252, 7.461, 11.252], [5.616, 13.776, 10.091], [6.006, 3.225, 3.404], [12.629, 0.72, 0.411], [14.59, 14.533, 9.154], [4.218, 11.007, 12.792], [11.868, 10.888, 5.945], [8.124, 2.193, 6.395], [3.515, 14.98, 11.498], [10.219, 6.877, 6.11], [15.284, 10.273, 1.227], [7.656, 4.401, 0.246], [15.214, 1.838, 3.232], [13.798, 0.018, 6.67], [4.138, 5.273, 11.334], [12.978, 2.544, 10.181], [2.374, 0.895, 2.44], [7.5, 7.707, 10.485], [12.723, 15.184, 13.222], [4.346, 7.878, 8.143], [1.792, 8.176, 11.199], [5.891, 7.337, 3.931], [6.489, 11.474, 6.703], [1.074, 5.651, 9.139], [13.832, 3.284, 12.916], [2.329, 0.054, 8.459], [6.634, 4.491, 5.868], [3.816, 13.595, 0.55]]}}, "notes_on_the_results": {"why_null": "Values of youngs_modulus_gpa, bulk_modulus_gpa and shear_modulus_gpa that aren't known to be sound are left out."}, "run_times": ["melt and quench on a learned NEP in LAMMPS, and an anneal on PET-MAD-S 1.6, of which only 4 hot melts are used here, 6 runs (97 to 104 atoms): 600 to 1,588 s each on 4 vCPUs (AMD EPYC, Intel Xeon).", "r²SCAN+rVV10 dynamics in the DFT code, for one of a quench's four stages, 16 runs (97 to 104 atoms): 140 to 259 s each on one H100.", "r²SCAN+rVV10 relaxation, 4 runs (97 to 104 atoms): 166 to 643 s each on 8 vCPUs (AMD EPYC, Intel Xeon).", "r²SCAN optical spectrum and HSE06 levels in the DFT code, 4 runs (97 to 104 atoms): 139 to 224 s each on 16 vCPUs (AMD EPYC, Intel Xeon).", "r²SCAN+rVV10 elastic constants in the DFT code, with the ions' moves proposed by the learned potential PET-MAD-S 1.6, 4 runs (97 to 104 atoms): 277 to 792 s each on 16 vCPUs (AMD EPYC, Intel Xeon).", "r²SCAN response to a field in the DFT code, 4 runs (97 to 104 atoms): 27 to 54 s each on one H100.", "r²SCAN+rVV10 force constants in the DFT code, along moves proposed by the learned potential PET-MAD-S 1.6, 4 runs (97 to 104 atoms): 131 to 200 s each on 16 vCPUs (AMD EPYC, Intel Xeon)."]}